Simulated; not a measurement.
{"formula": "CdS", "space_group": "F-43m", "property": "a dopant's or impurity's charge states, levels and formation energy", "of": {"defect": "C on Cd's site"}, "series": ["Guests on Cd's site in CdS (F-43m)", "C on Cd's site in different crystals"], "results": {"r²SCAN": {"method": {"name": "r²SCAN supercell at one k-point, searched from several starting structures in PBEsol, corrected for its size, and set against HSE06's band edges, with the energies of the states that are stable or nearly so from a larger supercell of 128 atoms", "program": "VASP 6.6.1 for the supercells and the alignment of the band edges, and our DFT code for the host's permittivities, gap in HSE06 and competing phases, with our own scripts for the search, the relaxations and the size correction", "known_error": "As it's run here, against 16 measured levels of s and p elements on a site (12 in Si or Ge), this method was 0.09 eV off on average, or 7% of the gap (34% at worst), where guessing mid-gap is 31% off. That passed our mark. It gave no value for 2 more. The tests of the method as it's run here weren't blind: the calculation, and our rules for which values count, were refined after results on those cases had been seen, though nothing was fitted to them. Formation energies were checked only for 8 interstitial 3d metals in Si, and were 0.43 eV (16%) from measured ones on average, and mostly too low.", "formation_energies": "They are VASP's, all raised by 0.12 eV, which is our DFT code's difference from it on single points at a charge of +1, each with its own elements. That is because VASP's PAW files here are lighter."}, "values": {"host_band_gap_in_HSE06_eV": 2.11, "stable_charges": [2, 1, 0], "transition_levels": [{"charges": "+2/+1", "above_valence_band_eV": 1.04, "below_conduction_band_eV": 1.07}, {"charges": "+1/0", "above_valence_band_eV": 1.65, "below_conduction_band_eV": 0.46}], "formation_energy_with_fermi_level_at_valence_band_top_eV": {"+2": 2.01, "+1": 3.05, "0": 4.7, "-1": 6.99, "-2": 9.58}, "formation_energy_with_fermi_level_in_mid_gap_eV": 4.1, "growth_for_these_energies": {"favours_the_defect": "most", "chemical_potentials_from_elements_at_0_K_eV": {"C": 0.0, "Cd": -1.61}, "in_equilibrium_with": ["elemental C", "elemental S"]}, "unpaired_electrons": {"+2": 0, "+1": 1, "0": 0}, "capture_of_a_carrier": {"charge_before": 2, "captures": "electron", "zero_phonon_line_eV": 1.07, "relaxation_energy_eV": 0.43, "mean_phonon_energy_meV": 30, "huang_rhys_factor": null, "classical_barrier_to_nonradiative_capture_eV": 0.23, "emission_peak_if_radiative_eV": 0.63, "emission_width_at_300_K_eV": 0.37}}, "bader_charges": {"method": "Bader's partition of r²SCAN's density in our DFT code, on VASP's structures and spins, in units of e. They are usually much smaller than formal charges.", "by_the_cell's_charge": {"+2": {"guest": -0.41, "atom_that_it_replaces": 0.94, "nearest_neighbours": [{"element": "S", "count": 3, "mean_charge": -0.22, "in_the_perfect_crystal": -0.94}]}, "+1": {"guest": -0.3, "atom_that_it_replaces": 0.94, "nearest_neighbours": [{"element": "S", "count": 3, "mean_charge": -0.39, "in_the_perfect_crystal": -0.94}]}, "0": {"guest": -0.53, "atom_that_it_replaces": 0.94, "nearest_neighbours": [{"element": "S", "count": 2, "mean_charge": -0.21, "in_the_perfect_crystal": -0.94}]}}}, "second_code": {"method": "Our DFT code repeated the stable states in r²SCAN as single points on VASP's structures and spins, with its own PAW files and its own energies of the elements. It then searched each for a lower electronic state, with the spin free and the atoms held. The structures, the band edges, any change in a larger supercell and any hydrogen-like estimate are taken from the first calculation, so those aren't checked.", "levels_above_valence_band": {"(+2/+1)": {"VASP_eV": 1.04, "dft_eV": 1.07, "difference_as_percent_of_the_gap": 1.5}, "(+1/0)": {"VASP_eV": 1.65, "dft_eV": 1.62, "difference_as_percent_of_the_gap": -1.1}}, "formation_energy_from_the_elements_in_mid_gap": {"VASP_eV": 5.6, "dft_eV": 5.72, "difference_as_percent": 2.2}, "search_by_charge": {"+2": "It found no state more than 0.05 eV lower.", "+1": "It found no state more than 0.05 eV lower.", "0": "It found no state more than 0.05 eV lower."}}, "g0w0": {"method": "Our DFT code ran G₀W₀ from r²SCAN, without spin–orbit coupling, on the host's own cell, with a k-mesh of 4×4×4, and on the defect's closed shells, with the supercell's 54 sites and one k-point. A closed shell's quasiparticle gives the level with the atoms held, and our own code corrects that for the cell's size, taking its charge as a point. VASP's energy of the relaxation that follows is added where an electron leaves, and subtracted where one arrives. A level that takes several electrons at once is the mean of its steps. These levels weren't converged in the cell's size or checked against measurements, and a d or f level can depend strongly on the functional from which G₀W₀ starts.", "host's_gap_eV": 2.37, "levels": {"(+2/+1)": {"r²SCAN's_level_as_percent_of_HSE06's_gap": 49, "G₀W₀'s_level_above_its_valence_band_eV": 1.34, "as_percent_of_its_gap": 57, "steps": [{"from_charge": 2, "to_charge": 1, "G₀W₀'s_level_with_the_atoms_held_eV": 1.93, "r²SCAN's_relaxation_energy_eV": 0.43, "change_in_a_larger_supercell_eV": -0.16}]}, "(+1/0)": {"r²SCAN's_level_as_percent_of_HSE06's_gap": 78, "G₀W₀'s_level_above_its_valence_band_eV": 1.72, "as_percent_of_its_gap": 73, "steps": [{"from_charge": 0, "to_charge": 1, "G₀W₀'s_level_with_the_atoms_held_eV": 0.35, "r²SCAN's_relaxation_energy_eV": 1.25, "change_in_a_larger_supercell_eV": 0.12}]}}}}, "HSE06": {"method": {"name": "HSE06 supercell at one k-point, with the atoms relaxed from where r²SCAN left them after a search in PBEsol, and corrected for its size, with r²SCAN's changes of energy in a larger supercell of 128 atoms", "program": "Our DFT code, after the semilocal runs in VASP 6.6.1, with our own scripts for the search, the relaxations and the size correction", "known_error": "As it's run here, against 18 measured levels of s and p elements on a site (13 in Si or Ge), this method was 0.08 eV off on average, or 9% of the gap (36% at worst), and mostly too high, where guessing mid-gap is 32% off. That passed our mark. The tests of the method as it's run here weren't blind: the calculation, and our rules for which values count, were refined after results on those cases had been seen, though nothing was fitted to them."}, "values": {"host_band_gap_eV": 2.11, "stable_charges": [2, 1, 0], "transition_levels": [{"charges": "+2/+1", "above_valence_band_eV": 1.13, "below_conduction_band_eV": 0.98}, {"charges": "+1/0", "above_valence_band_eV": 1.7, "below_conduction_band_eV": 0.4}], "capture_of_a_carrier": {"charge_before": 1, "captures": "hole", "zero_phonon_line_eV": 1.13, "relaxation_energy_eV": 0.63, "mean_phonon_energy_meV": 36, "huang_rhys_factor": null, "classical_barrier_to_nonradiative_capture_eV": 0.1, "emission_peak_if_radiative_eV": 0.5, "emission_width_at_300_K_eV": 0.46}}}, "DD-RSH-CAM": {"method": {"name": "DD-RSH-CAM supercell at one k-point, with the atoms relaxed from where r²SCAN left them after a search in PBEsol, and corrected for its size, with r²SCAN's changes of energy in a larger supercell of 128 atoms", "program": "Our DFT code, after the semilocal runs in VASP 6.6.1, with our own scripts for the search, the relaxations and the size correction", "known_error": "As it's run here, against 16 measured levels of s and p elements on a site (13 in Si or Ge), this method was 0.10 eV off on average, or 10% of the gap (42% at worst), and mostly too high, where guessing mid-gap is 31% off. That passed our mark. It gave no value for 2 more. The tests of the method as it's run here weren't blind: the calculation, and our rules for which values count, were refined after results on those cases had been seen, though nothing was fitted to them."}, "values": {"host_band_gap_eV": 2.68, "stable_charges": [2, 1, 0], "transition_levels": [{"charges": "+2/+1", "above_valence_band_eV": 1.42, "below_conduction_band_eV": 1.26}, {"charges": "+1/0", "above_valence_band_eV": 2.2, "below_conduction_band_eV": 0.48}], "capture_of_a_carrier": {"charge_before": 1, "captures": "hole", "zero_phonon_line_eV": 1.42, "relaxation_energy_eV": 0.65, "mean_phonon_energy_meV": 39, "huang_rhys_factor": null, "classical_barrier_to_nonradiative_capture_eV": 0.23, "emission_peak_if_radiative_eV": 0.77, "emission_width_at_300_K_eV": 0.47}}}}, "agreement": "The functionals r²SCAN, HSE06 and DD-RSH-CAM agree that this defect can turn positive (a donor level), and that it is stable at a charge of +2, +1 and 0. A level counts here however deep it is, and needn't dope the crystal. Of the levels that can be compared, (+2/+1) differs most: r²SCAN, HSE06 and DD-RSH-CAM put it 49%, 54% and 53% of the way up their gaps, and differ by 5% of the gap. These results aren't independent: the hybrids start from r²SCAN's structures and spins, or from each other's, and try no other charge, and r²SCAN takes HSE06's band edges.", "formation_energy_from_the_elements_in_mid_gap": {"about": "The guest comes from its element at 0 K, and any atom that it replaces returns to its own, so no compound limits their chemical potentials. The Fermi level is in the middle of HSE06's gap, and each method has its own lowest charge there. The elements have r²SCAN's structures and magnetic orders in each method, but for weak moments and moves worth under 0.05 eV, and any change that r²SCAN found in a larger supercell is added in each. Unless it's noted otherwise, the r²SCAN and rev-vdW-DF2 values are VASP's, shifted by our DFT code's difference from it on single points in r²SCAN. The HSE06 value comes from the same code and supercells as its levels, with no dispersion forces. The rev-vdW-DF2 value comes from single points in VASP on r²SCAN's structures and spins, at each charge within 0.5 eV of the lowest in r²SCAN. HSE06's and rev-vdW-DF2's formation energies haven't been checked against measurements. The charge in mid-gap is +1 in r²SCAN, +2 in HSE06, +2 in rev-vdW-DF2.", "r²SCAN": {"program": "VASP, shifted towards our DFT code", "charge": 1, "energy_eV": 5.72}, "HSE06": {"program": "our DFT code", "charge": 2, "energy_eV": 5.61, "by_charge_with_fermi_level_at_valence_band_top_eV": {"+2": 3.51, "+1": 4.64, "0": 6.34}}, "rev-vdW-DF2": {"program": "VASP, shifted towards our DFT code", "charge": 2, "energy_eV": 5.21}, "agreement": {"on_the_sign": "they agree", "spread_eV": 0.51, "spread_as_percent_of_the_mean_size": 9}}, "explaining_quantities": {"about": "These are for the first supercell, and the charges that came out stable, except those whose energy is only an estimate. Each functional relaxes from the last one's structure, and stops once it's predicted to gain under 8 meV more (16 in r²SCAN, after its first step), so distances may be a few hundredths of an Å off its own minimum, or still the last one's. One k-point can split bonds that should be equal, by as much as 6% for a soft centre in a narrow gap, and so a splitting of that size doesn't show a real distortion. A guest's move off its site may be false too. Orbitals are Kohn–Sham ones at the supercell's one k-point, which misses the band edges, and count from that functional's own valence-band top with no correction for the cell's charge, so they aren't transition levels. The nearest atoms needn't all be bonded.", "host_band_edges_on_r²SCAN's_structure_with_the_mean_potentials_aligned": {"r²SCAN": {"valence_band_top_eV": 0.0, "conduction_band_bottom_eV": 1.54}, "HSE06": {"valence_band_top_eV": -0.38, "conduction_band_bottom_eV": 1.72}}, "host_static_permittivity_in_r²SCAN_principal_values": [9.1, 9.1, 9.1], "r²SCAN": {"moments_and_shares": "within VASP's atomic spheres", "nearest_atoms_of_the_replaced_atom_Å": {"S": [2.54, 2.54, 2.55, 2.55]}, "by_charge": {"+2": {"nearest_atoms_Å": {"S": [1.71, 1.72, 1.76, 3.39]}, "guest_off_its_site_Å": 0.87, "largest_move_of_a_host_atom_Å": 0.83, "the_cell's_moment_μB": 0, "highest_filled_orbital": {"eV": -0.11, "percent_on_the_guest": 1}, "lowest_empty_orbital": {"eV": 1.52, "percent_on_the_guest": 42}}, "+1": {"nearest_atoms_Å": {"S": [1.78, 1.78, 1.78, 3.27]}, "guest_off_its_site_Å": 0.71, "largest_move_of_a_host_atom_Å": 0.65, "the_cell's_moment_μB": 1, "moment_on_the_guest_μB": 0.4, "highest_filled_orbital": {"eV": 0.99, "percent_on_the_guest": 40}, "lowest_empty_orbital": {"eV": 2.11, "percent_on_the_guest": 5}}, "0": {"nearest_atoms_Å": {"S": [1.69, 1.7], "Cd": [2.26, 3.46]}, "guest_off_its_site_Å": 1.94, "largest_move_of_a_host_atom_Å": 1.17, "the_cell's_moment_μB": 0, "highest_filled_orbital": {"eV": 0.3, "percent_on_the_guest": 15}, "lowest_empty_orbital": {"eV": 2.01, "percent_on_the_guest": 44}}}}, "HSE06": {"moments_and_shares": "Hirshfeld's and Voronoi's, in our DFT code", "nearest_atoms_of_the_replaced_atom_Å": {"S": [2.54, 2.54, 2.55, 2.55]}, "by_charge": {"+2": {"nearest_atoms_Å": {"S": [1.71, 1.72, 1.76, 3.44]}, "guest_off_its_site_Å": 0.87, "largest_move_of_a_host_atom_Å": 0.83, "the_cell's_moment_μB": 0, "highest_filled_orbital": {"eV": -0.08, "percent_on_the_guest": 1}, "lowest_empty_orbital": {"eV": 2.25, "percent_on_the_guest": 34}}, "+1": {"nearest_atoms_Å": {"S": [1.78, 1.78, 1.78, 3.34]}, "guest_off_its_site_Å": 0.72, "largest_move_of_a_host_atom_Å": 0.65, "the_cell's_moment_μB": 1, "moment_on_the_guest_μB": 0.5, "highest_filled_orbital": {"eV": 1.14, "percent_on_the_guest": 34}, "lowest_empty_orbital": {"eV": 2.78, "percent_on_the_guest": 2}}, "0": {"nearest_atoms_Å": {"S": [1.69, 1.7], "Cd": [2.26, 3.47]}, "guest_off_its_site_Å": 1.96, "largest_move_of_a_host_atom_Å": 1.18, "the_cell's_moment_μB": 0, "highest_filled_orbital": {"eV": 0.31, "percent_on_the_guest": 15}, "lowest_empty_orbital": {"eV": 2.76, "percent_on_the_guest": 38}}}}, "DD-RSH-CAM": {"moments_and_shares": "Hirshfeld's and Voronoi's, in our DFT code", "nearest_atoms_of_the_replaced_atom_Å": {"S": [2.54, 2.54, 2.55, 2.55]}, "by_charge": {"+2": {"nearest_atoms_Å": {"S": [1.71, 1.71, 1.75, 3.41]}, "guest_off_its_site_Å": 0.86, "largest_move_of_a_host_atom_Å": 0.83, "the_cell's_moment_μB": 0, "highest_filled_orbital": {"eV": -0.07, "percent_on_the_guest": 1}, "lowest_empty_orbital": {"eV": 2.88, "percent_on_the_guest": 35}}, "+1": {"nearest_atoms_Å": {"S": [1.77, 1.78, 1.78, 3.31]}, "guest_off_its_site_Å": 0.71, "largest_move_of_a_host_atom_Å": 0.66, "the_cell's_moment_μB": 1, "moment_on_the_guest_μB": 0.53, "highest_filled_orbital": {"eV": 1.12, "percent_on_the_guest": 33}, "lowest_empty_orbital": {"eV": 3.37, "percent_on_the_guest": 2}}, "0": {"nearest_atoms_Å": {"S": [1.69, 1.7], "Cd": [2.27, 3.47]}, "guest_off_its_site_Å": 1.95, "largest_move_of_a_host_atom_Å": 1.17, "the_cell's_moment_μB": 0, "highest_filled_orbital": {"eV": 0.35, "percent_on_the_guest": 14}, "lowest_empty_orbital": {"eV": 3.44, "percent_on_the_guest": 37}}}}}, "structure": {"host": {"relaxed_in": "r²SCAN", "relaxed_by": "our DFT code", "cell": {"a": 5.878}, "sites": [["Cd", "4a", 0, 0, 0], ["S", "4c", 0.25, 0.25, 0.25]], "starting_structure": "a measured one from the Crystallography Open Database"}, "defect_in_r²SCAN": {"supercell_vectors_Å": [[-8.816, 0.0, 8.816], [0.0, 8.816, 8.816], [-8.816, 8.816, 0.0]], "the_16_nearest_atoms_from_the_guest_by_charge_Å": {"+2": [["S", 0.69, 0.71, 1.4], ["S", -1.41, 0.72, -0.69], ["S", 0.73, -1.42, -0.73], ["S", -2.02, -1.81, 2.03], ["Cd", 2.5, -0.2, -2.48], ["Cd", -0.44, 2.63, -2.38], ["Cd", 2.38, 2.63, 0.45], ["Cd", -0.71, -3.15, -2.26], ["Cd", 2.29, -3.15, 0.71], ["S", 0.93, 1.15, -3.88], ["S", 3.88, 1.16, -0.91], ["Cd", -3.52, -0.48, -2.38], ["S", 0.92, 4.12, -0.91], ["Cd", 2.43, -0.49, 3.58], ["S", -1.99, -1.75, -3.9], ["S", 3.91, -1.75, 2.01]], "+1": [["S", -0.82, -1.34, 0.82], ["S", 1.38, 0.81, 0.77], ["S", -0.77, 0.81, -1.39], ["S", 1.89, -1.86, -1.9], ["Cd", -2.48, 2.53, -0.36], ["Cd", 0.34, 2.54, 2.47], ["Cd", -2.53, -0.26, 2.52], ["Cd", 0.51, -3.22, 2.44], ["Cd", -2.46, -3.23, -0.53], ["Cd", 3.29, -0.45, 2.45], ["Cd", -2.47, -0.46, -3.31], ["Cd", 3.38, 2.59, -0.57], ["Cd", 0.56, 2.6, -3.4], ["S", -1.09, 1.15, 4.04], ["S", -4.04, 1.15, 1.08], ["S", -1.1, 4.08, 1.09]], "0": [["S", 1.53, 0.17, 0.7], ["S", -0.98, 1.39, -0.06], ["Cd", -0.45, -1.93, -1.07], ["Cd", 3.01, 1.04, -1.35], ["Cd", -3.15, 0.61, -1.31], ["S", -1.78, -0.76, -2.93], ["S", -1.55, -0.65, 3.17], ["Cd", 2.58, -2.0, 1.68], ["S", 1.33, 2.22, -2.8], ["Cd", 0.04, 3.67, -1.19], ["S", -1.74, -3.58, 0.33], ["S", 1.14, 2.26, 3.28], ["Cd", -3.12, -2.12, 1.93], ["Cd", -0.22, 0.75, -4.23], ["S", 1.15, -3.44, -2.47], ["S", -4.57, -0.74, 0.31]]}}}, "notes": {"on all the methods": ["Charges from +2 to −2 were calculated, in a supercell of 54 atoms whose images lie 12.5 Å apart. There, at one mean-value k-point, away from Γ, VASP relaxed 85 defect structures with PBEsol, and then, with r²SCAN, the best at each charge that the defect held. A relaxation stops, often at its first step in the second functional, once it is predicted to gain under 4 meV more in the first or 8 meV in the second (16 after its first step), and that gain is counted. One that runs out of steps may have up to 50 meV left. The size correction (after Kumagai and Oba) uses a static permittivity of 9.1. Of the structures in PBEsol, 48 began from random distortions, at charges of +2, +1, 0 and −1. Where PBEsol left other forms near the best there, the lowest few were relaxed in r²SCAN too. Last, six in PBEsol began from the best structure of a nearby charge. That stage, with its finds carried to nearby charges, lowered the first supercell's own state by 0.61 eV at +2, 0.71 eV at 0, 0.60 eV at −1 and 1.06 eV at −2. Since the first supercell's size can decide between close structures, two more of them, at charges of +2 and +1, were relaxed in r²SCAN in a larger one too. No clearly lower state came of that.", "Only the nearest neighbours are listed, so longer bonds may be left out.", "Every value leaves out spin–orbit coupling, which in r²SCAN narrows the host's gap by 0.02 eV (1%).", "The host was relaxed with its symmetry kept. On a coarser k-mesh that both codes took, VASP's gap with the supercell's PAW files differs from our DFT code's in HSE06 by −0.006 eV (−0.3%), and in DD-RSH-CAM by +0.008 eV (+0.3%).", "DD-RSH-CAM's share of exact exchange comes from the electronic permittivity in r²SCAN, and wasn't made self-consistent. Fitted to the screening in the random-phase approximation on r²SCAN's bands, its inverse range is 1.23 Å⁻¹.", "The search can still miss a lower structure. In 91 settled defects of a random sample, twelve further random starting structures at each charge that they held lowered the least energy at some Fermi level by over 0.1 eV in 11, in r²SCAN's first supercell. The median of those falls was 0.4 eV (17% of the gap), and the largest 1.9 eV. Counting unstable charges too, 27 of 424 states fell by over 0.1 eV. This record's values include no such further random structures.", "To scale any error here, 0.1 eV is 4.7% of this crystal's gap in HSE06. The tests and other runs of ours that the methods' notes cite mostly used earlier builds of the programs."], "on r²SCAN": ["Aligned by the mean electrostatic potential, HSE06's valence-band top lies 0.39 eV below r²SCAN's, and its conduction-band bottom 0.18 eV above r²SCAN's, whose gap is 1.54 eV with the supercell's settings. Unless it is said below, a deep level stays put while those edges move, so its depth changes by that edge's shift.", "With r²SCAN, VASP also relaxed the states that are stable or nearly so in a larger supercell, of 128 atoms whose images lie 16.6 Å apart, and corrected them likewise. That changed their energies by +0.08 eV at +2, −0.08 eV at +1, +0.04 eV at 0 and +0.03 eV at −1. The results include those changes, while the structures and the relaxation that follows a capture are the first cell's. Any other charge takes the change of the nearest one that was repeated. Counting from the valence-band top, the first cell alone gave (+2/+1) at 1.20 eV; (+1/0) at 1.53 eV. A still larger cell might move (+2/+1) and (+1/0) by up to as much again, either way.", "No negative state was found to be stable in the gap (though the crossing (0/−1) lies only 0.19 eV inside the conduction band).", "At a charge of +2, it has 3 S at 1.71 to 1.76 Å, where Cd had 4 S at 2.55 Å (of which 1 S is now 3.39 Å away), and lies 0.9 Å off the site, and 2 S atoms have moved 0.8 Å towards the defect's site. At a charge of +1, with one unpaired electron and 73% of the atoms' spin on one C, it has 3 S at 1.78 Å, where Cd had 4 S at 2.55 Å (of which 1 S is now 3.27 Å away), and lies 0.7 Å off the site. At a charge of 0, it has 2 S at 1.70 Å, where Cd had 4 S at 2.55 Å (of which 2 S are now 3.58 to 4.14 Å away), and lies 1.9 Å off the site, and 2 S atoms have moved 1.0 to 1.2 Å off their sites.", "At a charge of −2 it or the atoms near it can rearrange, but the best such structure that was found misses being stable by 0.67 eV where it comes nearest: it has 2 S at 1.66 to 1.73 Å, where Cd had 4 S at 2.55 Å (of which 2 S are now 3.70 to 4.23 Å away), and lies 2.1 Å off the site, and one S atom has moved 1.7 Å towards the defect's site.", "At a charge of +2 the defect can capture an electron from the conduction-band bottom, which frees 1.07 eV. The atoms then move, by 7.0 amu^½ Å in mass-weighted distance, and give 0.43 eV to phonons, so the emission peaks at 0.63 eV. Of that relaxation, 0.07 eV is the correction for the cell's size, mostly for the ions' polarisation beyond it. The motion and its forces are only those within the cell. By the forces that set off that motion, the phonons' mean energy is 30 meV. That makes the band 0.27 eV wide at half its height in the cold, and 0.37 eV at 300 K. The two states' parabolas cross 0.23 eV up, which is the classical barrier to capture without light. Any error in HSE06's gap passes into these energies. Stiff modes rule the phonons' mean energy, and far softer ones the atoms' motion, so that Huang–Rhys factor can't be trusted. In our tests of an earlier version of this method in GaN, emission peaks were 0.15 to 0.9 eV too low, or 4 to 26% of its gap.", "The chemical potentials rest on energies at 0 K in r²SCAN, by our DFT code, of the elements, the host and any competing phases, each relaxed within its symmetry and searched for lower magnetic states in small cells. Those phases were picked from lists of known and predicted crystals by earlier calculations and learned potentials' estimates, so one may have been missed. Unmeasured cells that seem to be only the host with a little of the guest weren't counted."], "on HSE06": ["Our DFT code then relaxed the perfect cell and five of the defect's structures in HSE06, on the same lattice. The perfect cell's atoms hardly moved. The valence-band top is the perfect cell's highest level, moved by HSE06's step from its k-point to the true top, and the gap of 2.1 eV is HSE06's by our DFT code.", "At each structure's end our DFT code searched for a lower electronic state, with the net spin free. The atoms were held in that search, so it can miss a state that is lower only once they have moved. For the states that count it found none more than 0.03 eV lower.", "With r²SCAN, VASP also relaxed the states that are stable or nearly so in a larger supercell, of 128 atoms whose images lie 16.6 Å apart, and corrected them likewise. That changed their energies by +0.08 eV at +2, −0.08 eV at +1, +0.04 eV at 0 and +0.03 eV at −1. HSE06 wasn't run in that cell, and its energies at those charges are given the same changes. A still larger cell might move a level by up to as much again, either way. Any other charge takes the change of the nearest one that was repeated.", "As the Fermi level rises through the gap, the defect's charge goes from +2 to +1, then 0. (+2/+1) lies 1.13 eV above the valence-band top and 0.98 eV below the conduction-band bottom. (+1/0) lies 1.70 eV above the valence-band top and 0.40 eV below the conduction-band bottom. No negative state was found to be stable in the gap (though the crossing (0/−1) lies only 0.29 eV inside the conduction band).", "Counting from the valence-band top, the study from r²SCAN's energies, in the same gap, has (+2/+1) at 1.04 eV; (+1/0) at 1.65 eV.", "At a charge of +2, it has 3 S at 1.71 to 1.76 Å, where Cd had 4 S at 2.55 Å (of which 1 S is now 3.44 Å away), and lies 0.9 Å off the site, and 2 S atoms have moved 0.8 Å towards the defect's site. At a charge of +1, with one unpaired electron and 50% of the atoms' spin on one C, it has 3 S at 1.78 Å, where Cd had 4 S at 2.55 Å (of which 1 S is now 3.34 Å away), and lies 0.7 Å off the site. At a charge of 0, it has 2 S at 1.70 Å, where Cd had 4 S at 2.55 Å (of which 2 S are now 3.66 to 4.22 Å away), and lies 2.0 Å off the site, and 2 S atoms have moved 1.0 to 1.2 Å off their sites.", "The defect's own relaxation in HSE06 gained 0.02 eV at +2, 0.01 eV at +1, 0.02 eV at 0, 0.02 eV at −1 and 0.03 eV at −2.", "At a charge of +1 the defect can capture a hole from the valence-band top, which frees 1.13 eV. The atoms then move, by 6.7 amu^½ Å in mass-weighted distance, and give 0.63 eV to phonons, so the emission peaks at 0.50 eV. Of that relaxation, 0.22 eV is the correction for the cell's size, mostly for the ions' polarisation beyond it. The motion and its forces are only those within the cell. By the forces that set off that motion, the phonons' mean energy is 36 meV. That makes the band 0.36 eV wide at half its height in the cold, and 0.46 eV at 300 K. The two states' parabolas cross 0.10 eV up, which is the classical barrier to capture without light. Any error in HSE06's gap passes into these energies. Stiff modes rule the phonons' mean energy, and far softer ones the atoms' motion, so that Huang–Rhys factor can't be trusted. This hybrid's light, as it's calculated here, wasn't checked against measurement.", "At a charge of 0 it has moved so far that it is really an interstitial beside a vacancy."], "on DD-RSH-CAM": ["Our DFT code then relaxed the perfect cell and five of the defect's structures in DD-RSH-CAM, on the same lattice. The perfect cell's atoms hardly moved. The valence-band top is the perfect cell's highest level, moved by DD-RSH-CAM's step from its k-point to the true top, and the gap of 2.7 eV is DD-RSH-CAM's by our DFT code. DD-RSH-CAM's share of exact exchange falls from 100% at short range to 18% at long range, which is the inverse of the crystal's electronic permittivity, and is half way between at 0.4 Å.", "At each structure's end our DFT code searched for a lower electronic state, with the net spin free. The atoms were held in that search, so it can miss a state that is lower only once they have moved. For the states that count it found none more than 0.03 eV lower.", "With r²SCAN, VASP also relaxed the states that are stable or nearly so in a larger supercell, of 128 atoms whose images lie 16.6 Å apart, and corrected them likewise. That changed their energies by +0.08 eV at +2, −0.08 eV at +1, +0.04 eV at 0 and +0.03 eV at −1. DD-RSH-CAM wasn't run in that cell, and its energies at those charges are given the same changes. A still larger cell might move a level by up to as much again, either way. Any other charge takes the change of the nearest one that was repeated.", "As the Fermi level rises through the gap, the defect's charge goes from +2 to +1, then 0. (+2/+1) lies 1.42 eV above the valence-band top and 1.26 eV below the conduction-band bottom. (+1/0) lies 2.20 eV above the valence-band top and 0.48 eV below the conduction-band bottom. No negative state was found to be stable in the gap (though the crossing (0/−1) lies only 0.09 eV inside the conduction band).", "Counting from the valence-band top, the study from r²SCAN's energies, in HSE06's gap of 2.1 eV, has (+2/+1) at 1.04 eV; (+1/0) at 1.65 eV. That puts (+2/+1) 1.07 eV and (+1/0) 0.46 eV below HSE06's conduction-band bottom.", "At a charge of +2, it has 3 S at 1.71 to 1.75 Å, where Cd had 4 S at 2.55 Å (of which 1 S is now 3.41 Å away), and lies 0.9 Å off the site, and 2 S atoms have moved 0.8 Å towards the defect's site. At a charge of +1, with one unpaired electron and 52% of the atoms' spin on one C, it has 3 S at 1.78 Å, where Cd had 4 S at 2.55 Å (of which 1 S is now 3.31 Å away), and lies 0.7 Å off the site. At a charge of 0, it has 2 S at 1.69 Å, where Cd had 4 S at 2.55 Å (of which 2 S are now 3.64 to 4.21 Å away), and lies 1.9 Å off the site, and 2 S atoms have moved 1.0 to 1.2 Å off their sites.", "At a charge of −2 it can rearrange, but the best such structure that was found misses being stable by 0.57 eV where it comes nearest: it has 2 S at 1.65 to 1.72 Å, where Cd had 4 S at 2.55 Å (of which 2 S are now 3.73 to 4.28 Å away), and lies 2.1 Å off the site, and one S atom has moved 1.7 Å towards the defect's site.", "The defect's own relaxation in DD-RSH-CAM gained 0.02 eV at +2, 0.01 eV at +1, 0.02 eV at 0, 0.02 eV at −1 and 0.03 eV at −2.", "At a charge of +1 the defect can capture a hole from the valence-band top, which frees 1.42 eV. The atoms then move, by 6.6 amu^½ Å in mass-weighted distance, and give 0.65 eV to phonons, so the emission peaks at 0.77 eV. Of that relaxation, 0.22 eV is the correction for the cell's size, mostly for the ions' polarisation beyond it. The motion and its forces are only those within the cell. By the forces that set off that motion, the phonons' mean energy is 39 meV. That makes the band 0.37 eV wide at half its height in the cold, and 0.47 eV at 300 K. The two states' parabolas cross 0.23 eV up, which is the classical barrier to capture without light. Any error in DD-RSH-CAM's gap passes into these energies. Stiff modes rule the phonons' mean energy, and far softer ones the atoms' motion, so that Huang–Rhys factor can't be trusted. This hybrid's light, as it's calculated here, wasn't checked against measurement."]}, "run_times": ["HSE06 single point, with a search for lower states, in our DFT code, 2 runs (54 atoms): 244 to 354 s each on 8 vCPUs (AMD EPYC, Intel Xeon).", "HSE06 relaxation, with a search for lower states, in our DFT code, 7 runs (54 atoms): 161 to 1,460 s each on 8 vCPUs (AMD EPYC, Intel Xeon).", "HSE06 band edges of the host in our DFT code (2 atoms): 9 s on 16 vCPUs (AMD EPYC).", "DD-RSH-CAM single point, with a search for lower states, in our DFT code, 2 runs (54 atoms): 174 to 748 s each on 8 vCPUs (AMD EPYC, Intel Xeon).", "DD-RSH-CAM relaxation, with a search for lower states, in our DFT code, 7 runs (54 atoms): 343 to 1,544 s each on 8 vCPUs (AMD EPYC, Intel Xeon).", "DD-RSH-CAM band edges of the host in our DFT code (2 atoms): 36 s on 16 vCPUs (Intel Xeon).", "HSE06 single point of a reference in our DFT code, 2 runs (2 to 4 atoms): 16 to 35 s each on 8 vCPUs (AMD EPYC).", "r²SCAN single point, with a search for lower states, in our DFT code, 4 runs (54 atoms): 61 to 212 s each on 8 vCPUs (AMD EPYC, Intel Xeon).", "r²SCAN single point of a reference in our DFT code, 2 runs (2 to 4 atoms): 4 to 5 s each on 8 vCPUs (AMD EPYC).", "G₀W₀ of the host in our DFT code (2 atoms): 7 s on 16 vCPUs (AMD EPYC).", "G₀W₀ of a doped supercell in our DFT code, 2 runs (54 atoms): 125 to 387 s each on 16 vCPUs (Intel Xeon)."]}